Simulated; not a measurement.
{"formula": "Bi2MnPdO6", "space_group": "R3", "property": "refractive index and optical absorption", "method": {"name": "r²SCAN+U by independent particles, moved to HSE06's gap, without excitons, local fields, phonons or spin–orbit coupling", "program": "dft", "known_error": "We have no test on magnets, and in our tests on 54 other crystals with direct gaps over 1.2 eV, it missed the refractive index measured below the gap by 3% on average."}, "notes": ["In a magnet one shift for all transitions is crude, and those within an ion's own shell, which colour many such crystals, are missing. Its magnetic order, with its orbitals, has less symmetry than the given structure, and so adds to any difference between polarisations. Domains, or warmth, would average that part out. If p, d or f levels of Bi form a band edge, spin–orbit coupling mixes them, which can brighten a weak or forbidden transition, though not one that parity forbids.", "The onsets share the error of HSE06's gap. In our tests on 44 magnetic insulators of 3d metals, HSE06 missed the measured gap, mostly an edge of absorption, by 0.7 eV on average, and was usually too wide.", "The remaining notes are on the crystal's structure and ground state.", "In our tests on oxides, the gap in r²SCAN with a U missed measured ones by 0.5 eV on average, and was about as often too wide as too narrow.", "r²SCAN+U can choose the wrong magnetic order, or give one to a crystal that really has none."], "caution": "Some of these results are doubtful; see the notes after them.", "values": {"refractive_index_at_long_wavelengths": 3.29, "electronic_permittivity": 10.8, "refractive_index_at_589_nm": 3.24, "refractive_index_at_589_nm_by_polarisation": {"across c": 3.5, "along c": 2.66}, "birefringence_at_long_wavelengths": 0.107, "birefringence_at_589_nm": 1.839, "abbe_number": null, "onset_of_direct_absorption_at_1_per_μm_eV": 1.33, "onset_above_band_gap_eV": 0.09, "onset_of_direct_absorption_at_10_per_μm_eV": 1.5, "direct_absorption_at_589_nm_per_μm": 52, "efficiency_of_an_ideal_solar_cell_0.5_μm_thick_by_direct_absorption_percent": 30.4}, "structure": {"cell": {"a": 5.662, "c": 13.944}, "sites": [["Bi", "3a", 0, 0, 0], ["Bi", "3a", 0, 0, 0.496], ["Mn", "3a", 0, 0, 0.2206], ["Pd", "3a", 0, 0, 0.7131], ["O", "9b", 0.0994, 0.3532, 0.7863], ["O", "9b", 0.1031, 0.7436, 0.2876]], "relaxed_in": "r²SCAN+U (U = 1.7 eV on Mn)", "starting_structure": "a calculated one from the Alexandria database"}, "ground_state": {"method": "r²SCAN+U", "program": "dft", "energy_above_hull_meV_per_atom": 108, "magnetic_order": "antiferromagnetic"}, "notes_on_the_results": {"notes": ["Every transition is moved up by 0.56 eV, which makes the least direct gap 1.31 eV, as in HSE06. The band gap in HSE06 is 1.24 eV, and without phonons nothing is absorbed between the two.", "The transition across r²SCAN+U's least direct gap is weak: its Kane energy 2|p|²/m is 0.02 eV, as a mean over polarisations (0.02 across c and 0.00 along c). No transition at that point up to 3.0 eV higher has a mean Kane energy of 1 eV.", "The polarisations' onsets lie close together: their spread, from where one reaches 1 per μm to where all do, is 0.03 eV.", "Up to 8 eV, the mean ε₂, smoothed by 0.1 eV, has peaks of 16 at 2.0 eV, 7.6 at 5.0 eV and 8.3 at 7.0 eV.", "Light of 589 nm lies above the direct gap, so the index there is the real part of a complex one, which we haven't tested and which can change fast with the wavelength. The mean index doesn't rise from 656 nm to 486, where it is 4.36 and 2.15, so it has no Abbe number.", "Sunlight (AM1.5G) offers 38.2 mA/cm² above the band gap of 1.24 eV, of which a film 500 nm thick on a mirror, with no reflection at its front, absorbs 35.1 by direct transitions. With only the radiative loss of a perfect absorber with that gap, a film's efficiency would be 30.4%.", "The order of its spins splits polarisations that the given structure makes alike, so the spread of the onsets is unsure, and the birefringence may owe something to that order."]}, "run_times": {"this_property": ["HSE06 single point with band energies (20 atoms, 32 k-points, bands at 2 k-points, spin-polarised): 87 s on 16 vCPUs (AMD EPYC).", "r²SCAN+U single point with independent-particle optics (20 atoms, 168 k-points, 84-point k-mesh for the optics, 177 bands, k·p interpolation between the k-points, spin-polarised): 2.5 min on 16 vCPUs (AMD EPYC).", "r²SCAN+U single point with independent-particle optics (20 atoms, 168 k-points, 1 k-point for the optics, 46 empty bands, spin-polarised): 2.0 min on 16 vCPUs (AMD EPYC).", "Together these used 95 vCPU-minutes."]}}